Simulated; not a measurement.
{"step": "AlBrCl* → AlCl* + Br*", "face": "Al₃Ti(110)", "about": "Part of a network of reactions for the thermal atomic layer deposition of Al3Ti on itself. The slab was cut from the crystal at rev-vdW-DF2's lattice (a = 3.833, c = 8.610 Å), and is 8.1 Å thick, with its lowest 57% of atoms held and Al outermost. In rev-vdW-DF2 it had the lowest surface energy of 23 endings of 9 low-index faces that aren't polar, each in its smallest cell, at chemical potentials midway between those of the film's equilibria with its two neighbouring solids. In rev-vdW-DF2's tests of this slab with Cl, CO and an adatom, a finer k-mesh than the energies' moved an energy of adsorption by up to 0.03 eV (1.9%), a wider cell (where the site was the same) by 0.007 eV (0.5%), and more held layers by 0.07 eV (4.5%), where the percentages are of those energies' mean size.", "method": "Plane-wave PAW DFT in our DFT code. rev-vdW-DF2 made the structures and vibrations, from starts that learned potentials proposed, and r²SCAN+rVV10, optB88-vdW and RPBE are single points on those structures. optB88-vdW is close kin to rev-vdW-DF2, so their agreement shows little, and RPBE has no dispersion, so it binds large fragments too weakly. A star marks what is adsorbed. Each fragment is alone in its cell on a clean face, where a film that grows is crowded and rough. Energies are electronic, with no zero-point energy unless they say so. The slab is Al66Ti18, with its lowest 48 atoms held, in a cell of 1.40 nm² by 25 Å, with a dipole correction. Its k-mesh is 2×2 shifted for structures and 3×3 shifted for energies, which are extrapolated from a Gaussian smearing of 0.2 eV. Each energy had a search for lower electronic states. rev-vdW-DF2's also tested for a magnet, and the other methods have spin only where it found one. Wavenumbers are with the slab held still, so by the reduced mass the stretch of a bond to one of its atoms is too low, by up to about half where that atom is much the lighter. Reactants and products are each at their lowest found, and apart, from runs that aren't among those timed here. Atoms count as bonded within 1.22 times the sum of their covalent radii plus 0.1 Å, and hollows of different stacking aren't told apart.", "search": "The learned potential PET-MAD began 18 scans and 40 guesses with the bonds half made, and refined the lowest, which it also tried at 24 other places. Another learned potential climbed from 32 copies of the lowest tops. DFT tried 2 of the lowest paths, and a lower one may exist. Moves between sites and conformers are taken to be faster than the step. One calculator jumped between all these structures, which is the likely cause of any warning on its trajectory's energy.", "known_errors": ["Against 15 barriers of small molecules on Ru, Rh, Ir and NiAl, derived from measurements (three are those of functionals that match molecular beams, one of them RPBE), the mean absolute error was 0.41 eV (46% of the mean size) in rev-vdW-DF2, 0.50 (55%) in r²SCAN+rVV10, 0.35 (39%) in optB88-vdW and 0.16 (18%) in RPBE. On average rev-vdW-DF2 put the 7 from the gas 0.56 eV (77%) too low, the 5 splittings on the surface 0.29 eV (31%) too low and the 3 recombinations 0.28 eV (22%) too high. In rev-vdW-DF2, 29 differences between them of over 0.2 eV (0.87 on average) were 58% off, and 86% had the right sign. So rev-vdW-DF2 missed our pass mark (0.2 eV and 25%, with differences under 50% off and 85% right in sign). RPBE met it. Trends between faces are barely tested. No measured case had a halogen, a precursor or a large ligand, or was on Mo or a silicide.", "In all 26 whole reactions that were checked against tabulated enthalpies (of metal halides, carbonyls and RuO₄), all four methods put the way from the gaseous precursor to the film too far uphill, by a mean 1.6 to 1.9 eV a molecule (47% to 57% of the mean size). Their spread doesn't show this error, and how it's shared among the steps is unknown.", "A random 162 steps were searched again on PET-MAD alone, about three times as hard and from another seed. In rev-vdW-DF2 its top was over 0.1 eV lower (about 14% of a typical barrier) in 24, and that much higher in 11. Only 10 of the lower ones were converged saddles that lead to the products, and those were at most 0.5 eV lower.", "As a test of the program alone, VASP made r²SCAN+rVV10 single points on the same structures for 1099 steps of smaller fragments without spin. Its barriers differed from our DFT code's by a mean 0.004 eV (0.6% of their mean size), and by at most 0.03."], "outcome": "The top is a saddle that was converged on DFT's forces, with a negative curvature along its mode. DFT relaxations from its two sides gave the structures before and after it. Those could stop at 0.05 eV/Å, so either may be a shelf and no true minimum.", "top_above_the_reactants_eV": {"rev-vdW-DF2": 0.3, "r²SCAN+rVV10": 0.32, "optB88-vdW": 0.29, "RPBE": 0.26, "range": "0.06 eV, 21% of their mean size (0.03 eV without RPBE)"}, "reaction_energy_eV": {"rev-vdW-DF2": 0.31, "r²SCAN+rVV10": 0.31, "optB88-vdW": 0.3, "RPBE": 0.21, "range": "0.10 eV, 35% of their mean size (0.01 eV without RPBE)", "signs": "agree"}, "rates": {"about": "By transition-state theory, at kT/h over the highest in free energy of the top and the two sides, with no tunnelling, diffusion or count of equivalent paths. Where two fragments meet, a constant is per site, and is to be multiplied by both coverages. The adsorbate's atoms vibrate harmonically on a rigid slab, with imaginary modes and those under 50 cm⁻¹ raised to that, which understates the entropy of what is loosely bound.", "°C": [200, 300, 400], "forward": {"rev-vdW-DF2_zero_point_change_to_the_top_eV": -0.01, "rev-vdW-DF2_prefactor_over_the_top_at_300_°C_per_s": "3.7e+12", "log10_rate_constant_per_s": {"rev-vdW-DF2": [9.5, 10.0, 10.4], "r²SCAN+rVV10": [9.2, 9.8, 10.3], "optB88-vdW": [9.6, 10.1, 10.5], "RPBE": [9.8, 10.3, 10.7], "range": [0.6, 0.5, 0.4], "range_without_RPBE": [0.4, 0.3, 0.2]}}, "backward": {"rev-vdW-DF2_zero_point_change_to_the_top_eV": 0.0, "rev-vdW-DF2_prefactor_over_the_top_at_300_°C_per_s": "1.5e+12", "log10_rate_constant_per_s": {"rev-vdW-DF2": [12.3, 12.3, 12.3], "r²SCAN+rVV10": [12.1, 12.1, 12.1], "optB88-vdW": [12.3, 12.3, 12.3], "RPBE": [11.7, 11.8, 11.8], "range": [0.6, 0.5, 0.5], "range_without_RPBE": [0.2, 0.2, 0.2]}}}, "in_rev-vdW-DF2": {"apart": {"AlBrCl*": "Al to 4 Al and 1 Ti; Br to 1 Al; Cl to 1 Al", "AlCl*": "Al to 4 Al and 1 Ti", "Br*": "Br to 2 Al"}, "along_the_path": {"before": {"eV_against_the_top_on_the_structures_mesh": -0.29, "parting_Al1–Br2_Å": 2.4, "bonded": "Al to 4 Al and 1 Ti; Br to 1 Al; Cl to 1 Al"}, "top": {"eV_against_the_top_on_the_structures_mesh": 0.0, "parting_Al1–Br2_Å": 3.15, "bonded": "Al to 4 Al and 1 Ti; Br to 2 Al"}, "after": {"eV_against_the_top_on_the_structures_mesh": -0.03, "parting_Al1–Br2_Å": 3.66, "bonded": "Al to 4 Al and 1 Ti; Br to 2 Al"}}, "at_the_top": {"bonds_to_the_slab_Å": {"Al1–Ti(s)": [2.56], "Al1–Al(s)": [2.89, 2.9, 2.93, 2.94], "Br2–Al(s)": [2.51, 2.89]}, "own_bonds_Å": {"Al1–Cl3": 2.12}, "bader_charge_e": -0.91, "bader_charges_e": {"Al1": 0.66, "Br2": -0.76, "Cl3": -0.81}, "work_function_eV": {"clean": 4.3, "with_it": 4.73}, "d_band_centre_of_the_bonded_atoms_when_clean_eV": 1.23, "largest_move_of_a_slab_atom_Å": 0.08, "wavenumbers_cm-1": "52i 37 39 63 97 139 166 178 518", "structure_Å": "Al1 0.00 0.00 1.29; Br2 2.34 -1.85 2.31; Cl3 -0.62 0.28 3.30; Ti(s) -0.02 -0.01 -1.27; Al(s) 1.38 2.19 -0.01; Al(s) -1.42 -2.20 -0.02; Al(s) -1.42 2.20 -0.04; Al(s) 1.36 -2.22 0.03; Al(s) 4.08 -2.14 0.02"}}, "run_times": ["a search for a fragment's poses with the learned potential PET-MAD (87 atoms): 437 s on 16 vCPUs (AMD EPYC).", "a search for a step's saddles with the learned potential PET-MAD (87 atoms): 473 s on 16 vCPUs (AMD EPYC).", "rev-vdW-DF2 search for a saddle and its ends in our DFT code, with the learned potential PET-MAD choosing the steps (87 atoms): 521 s on 16 vCPUs (AMD EPYC).", "rev-vdW-DF2 relaxation of a slab in our DFT code (84 atoms): 22 s on 16 vCPUs (AMD EPYC).", "rev-vdW-DF2 single point on a slab in our DFT code, with a search for lower electronic states, 3 runs (84 to 87 atoms): 16 to 315 s each on 16 vCPUs (AMD EPYC, Intel Xeon).", "r²SCAN+rVV10 single point on a slab in our DFT code, with a search for lower electronic states, 2 runs (84 to 87 atoms): 87 to 180 s each on 16 vCPUs (AMD EPYC).", "optB88-vdW single point on a slab in our DFT code, with a search for lower electronic states, 2 runs (84 to 87 atoms): 23 to 54 s each on 16 vCPUs (AMD EPYC).", "RPBE single point on a slab in our DFT code, with a search for lower electronic states, 2 runs (84 to 87 atoms): 21 to 25 s each on 16 vCPUs (AMD EPYC).", "searches for saddles and their ends with a learned potential, and not DFT (87 atoms): 7 s on one shared H100.", "rev-vdW-DF2 force constants of an adsorbate by finite differences in our DFT code (87 atoms): 288 s on 16 vCPUs (Intel Xeon)."]}